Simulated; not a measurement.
{"title": "Si₂H₆(g) + H* → SiH₃* + SiH₄(g), at a surface Si atom on H-covered Si₀.₅Ge₀.₅(001)-2×1, strained to the lattice of Si (−2.0%)", "sort": "exchange with a surface group", "process": "epitaxy on Si₀.₅Ge₀.₅ from the vapour, or its doping, pretreatment or contamination", "equation": "Si₂H₆(g) + H* → SiH₃* + SiH₄(g)", "surface": "H-covered Si₀.₅Ge₀.₅(001)-2×1, strained to the lattice of Si (−2.0%): rows of dimers, eight to a cell. Each dangling bond bears H. The site is a surface Si atom. In the equation, * marks a group on the surface.", "molecules": ["disilane"], "series": [{"series": "exchange with a surface group, as the crystal changes (reaction: Si₂H₆(g) + H* → SiH₃* + SiH₄(g); face: (001)-2×1; cover of the other sites: H; strain: that of growth on Si; at a surface Si atom)", "what_changes": "the crystal", "here": "Si₀.₅Ge₀.₅"}, {"series": "exchange with a surface group, as the reaction changes (crystal: Si₀.₅Ge₀.₅; face: (001)-2×1; cover of the other sites: H; strain: that of growth on Si; at a surface Si atom)", "what_changes": "the reaction", "here": "Si₂H₆(g) + H* → SiH₃* + SiH₄(g)"}], "method": {"slab": "The slab has 7 atomic layers, and was built, before its strain, at the weighted mean of the r²SCAN+rVV10 lattice constants of Si and Ge. Its atoms are in one fixed random arrangement, apart from the site's, and other arrangements would give other values. Its lowest two layers are held, as is the underside's ending of H. The top's reconstruction and cover were chosen, and weren't tested against others. For this record DFT relaxed all but the 64 held atoms of the slab's 160 (Ge₅₅Si₅₇H₄₈), in a periodic cell of 15.37 by 15.37 Å at 90° (2.36 nm²) that is 27.5 Å high.", "dft": "Plane-wave PAW DFT in our DFT code, with a cutoff of 510 eV (around which the plane waves fade out), the single k-point (0.25, 0.25), Gaussian smearing of 0.02 eV and a dipole correction. Each gas is one molecule in a box, at the same cutoff. Structures were converged on r²SCAN+rVV10's own forces, to 0.03 eV/Å unless a doubt says otherwise, by our optimiser, in which a learned potential only chooses the next point. Each energy is then a single point with a search for lower electronic states, magnetic ones included. The values in HSE06-D3(BJ), rev-vdW-DF2, RPBE and ωB97M-V are such single points on r²SCAN+rVV10's structures, and not those methods' own minima or saddles. RPBE has no dispersion term, so can put a state that dispersion binds, as it does a large adsorbed molecule, far too high.", "search": "Paths were searched with the potential PET-MAD (PET-MAD-S 1.6, learned from r²SCAN without spin), with D3(BJ) added. From 2 choices of reacting atoms it relaxed 112 poses with the bonds half made, tried to climb from 20 of them to saddles, and drove the bonds from 10 other starts, and found 12 paths, repeats included. The choices were of these sorts: the two bonds swap partners; the molecule's Si atom gives one of its own H atoms to the leaving group, and takes the surface's. 3 of the lowest paths were then tried in DFT. The record gives one that runs downhill from the gas if there is one, and otherwise the lowest, preferring those without side reactions. Each saddle has a negative curvature in DFT, and was followed down on both sides. A lower path, or another reaction altogether, may exist. Any barrier between the gas and the path's start wasn't searched for in DFT.", "clusters": "A value “on a cluster” is the slab's in ωB97M-V, plus the named method's less ωB97M-V's on H16GeSi5, which is cut from each structure around the reacting atoms, with H on its 8 cut bonds. A gas is its own cluster. Those runs are our DFT code's, all-electron and scalar-relativistic, with the functionals in x2c-TZVPPall with added diffuse functions, and with no counterpoise correction. CCSD(T) is on restricted Hartree–Fock orbitals, with a frozen core and frozen natural orbitals, in x2c-TZVPPall, and MP2 adds the step to x2c-QZVPPall with diffuse functions, without extrapolating. Whatever the cluster leaves out, such as most of a molecule's binding by dispersion, stays the hybrid's. As a test of the cut, the change from r²SCAN+rVV10 to ωB97M-V in the barrier differs by 0.06 eV between cluster and slab, or 3% of that value.", "zero_point_terms": "They are harmonic, from the vibrations of 14 atoms at and around the reacting bonds, with all the others held. Each is for r²SCAN+rVV10's own states, and needn't suit a method whose value is between others.", "warnings": "The optimiser's points go through the program's interface for dynamics, which can warn of a trajectory's energy whenever the search jumps to an unrelated structure. A real change of electronic state at a given structure shows against its single point, and is then listed as a doubt."}, "known_errors": ["This sort of step hasn't been checked against measurements. Where 17 of our saddles' energies from the gas were set against experiments, mostly for small molecules on silicon and metals, r²SCAN+rVV10 was off by 0.38 eV on average (70% of their mean size), and too low in 16. On the same structures the error was 0.30 eV (55%) in rev-vdW-DF2, 0.28 eV (51%) in RPBE.", "In 94 random steps of this kind, a second search with two to four times the tries found a path more than 0.1 eV lower, or one with no barrier, in 6, where barriers averaged 1.0 eV. Six slower ones hadn't ended, and neither search can find a mechanism that wasn't among its routes.", "On our structures, mostly of non-metals, VASP's single points repeated 133 of r²SCAN+rVV10's barriers to 0.008 eV on average (1% of their mean size), and 159 reaction energies to 0.012 eV (1%). A finer k-mesh moved such values by under 0.01 eV on average (under 1%), and by 0.17 eV at most.", "Energies are electronic ones, extrapolated to no smearing, with no zero-point, thermal or entropy terms and no spin–orbit coupling. They hold for this slab and coverage, and the slab's size wasn't varied for this case."], "reacting_bonds": {"site_and_mechanism": "the molecule's Si atom gives one of its own H atoms to the leaving group, and takes the surface's", "bonds_to_form": ["Si161–Si11", "Si161–H159", "H166–Si162"], "bonds_to_break": ["Si161–Si162", "Si161–H166", "Si11–H159"]}, "outcome": "One saddle was found on the path.", "values": [{"quantity": "barrier", "definition": "The energy of the saddle less that of the adsorbed complex. The path itself starts 0.10 eV above the latter, and no barrier between those two was calculated.", "eV": {"r²SCAN+rVV10": 1.86, "CCSD(T) on a cluster": 2.02, "HSE06-D3(BJ)": 1.88, "rev-vdW-DF2": 1.74, "RPBE": 1.53, "ωB97M-V": 1.91}, "agreement": "The slab's 4 methods with dispersion span 0.17 eV, or 9% of r²SCAN+rVV10's value.", "zero_point_term_to_add_eV": {"r²SCAN+rVV10": -0.05}}, {"quantity": "saddle's energy from the gas", "definition": "The energy of the saddle less that of the reactants apart. It's negative where the saddle lies below the gas's level.", "eV": {"r²SCAN+rVV10": 1.51, "CCSD(T) on a cluster": 1.54, "HSE06-D3(BJ)": 1.32, "rev-vdW-DF2": 1.39, "RPBE": 1.92, "ωB97M-V": 1.41}, "agreement": "The slab's 4 methods with dispersion agree on the sign, and span 0.19 eV, or 13% of r²SCAN+rVV10's value. RPBE, without dispersion, has the same sign as r²SCAN+rVV10.", "zero_point_term_to_add_eV": {"r²SCAN+rVV10": -0.01}}, {"quantity": "reverse barrier", "definition": "The energy of the saddle less that of the path's end.", "eV": {"r²SCAN+rVV10": 1.96, "CCSD(T) on a cluster": 2.08, "HSE06-D3(BJ)": 1.95, "rev-vdW-DF2": 1.86, "RPBE": 1.84, "ωB97M-V": 1.95}, "agreement": "The slab's 4 methods with dispersion span 0.10 eV, or 5% of r²SCAN+rVV10's value.", "zero_point_term_to_add_eV": {"r²SCAN+rVV10": -0.03}}, {"quantity": "largest rise", "definition": "Each method's own largest rise from one state to a later one, between the reactants and the products, among the states that it calculated. In r²SCAN+rVV10 it's from the adsorbed complex to the saddle.", "eV": {"r²SCAN+rVV10": 1.86, "CCSD(T) on a cluster": 2.02, "HSE06-D3(BJ)": 1.88, "rev-vdW-DF2": 1.74, "RPBE": 1.92, "ωB97M-V": 1.91}, "agreement": "The slab's 4 methods with dispersion span 0.17 eV, or 9% of r²SCAN+rVV10's value.", "zero_point_term_to_add_eV": {"r²SCAN+rVV10": -0.05}}, {"quantity": "adsorption energy", "definition": "The energy of the adsorbed complex less that of the reactants apart. It's negative where the gas binds, before it reacts. Only places near the reacting sites were searched.", "eV": {"r²SCAN+rVV10": -0.35, "CCSD(T) on a cluster": -0.48, "HSE06-D3(BJ)": -0.55, "rev-vdW-DF2": -0.35, "RPBE": 0.39, "ωB97M-V": -0.5}, "agreement": "The slab's 4 methods with dispersion agree on the sign, and span 0.20 eV, or 57% of r²SCAN+rVV10's value. RPBE, without dispersion, has the opposite sign to r²SCAN+rVV10.", "zero_point_term_to_add_eV": {"r²SCAN+rVV10": 0.04}}, {"quantity": "reaction energy", "definition": "The energy of the products apart less that of the reactants apart. It's negative where the step releases energy. The surface after was relaxed from this path's end, and may not be in its lowest form.", "eV": {"r²SCAN+rVV10": -0.3, "CCSD(T) on a cluster": -0.35, "HSE06-D3(BJ)": -0.4, "rev-vdW-DF2": -0.32, "RPBE": -0.11, "ωB97M-V": -0.33}, "agreement": "The slab's 4 methods with dispersion agree on the sign, and span 0.10 eV, or 33% of r²SCAN+rVV10's value. RPBE, without dispersion, has the same sign as r²SCAN+rVV10.", "zero_point_term_to_add_eV": {"r²SCAN+rVV10": -0.01}}, {"quantity": "reaction energy before anything leaves", "definition": "The energy of the path's end less that of the reactants apart.", "eV": {"r²SCAN+rVV10": -0.45, "CCSD(T) on a cluster": -0.54, "HSE06-D3(BJ)": -0.62, "rev-vdW-DF2": -0.47, "RPBE": 0.07, "ωB97M-V": -0.54}, "agreement": "The slab's 4 methods with dispersion agree on the sign, and span 0.17 eV, or 38% of r²SCAN+rVV10's value. RPBE, without dispersion, has the opposite sign to r²SCAN+rVV10.", "zero_point_term_to_add_eV": {"r²SCAN+rVV10": 0.03}}, {"quantity": "desorption energy of what leaves", "definition": "The energy of the products apart less that of the path's end. It includes the surface's relaxation afterwards, and no barrier to it was searched for.", "eV": {"r²SCAN+rVV10": 0.15, "CCSD(T) on a cluster": 0.2, "HSE06-D3(BJ)": 0.22, "rev-vdW-DF2": 0.14, "RPBE": -0.18, "ωB97M-V": 0.21}, "agreement": "The slab's 4 methods with dispersion agree on the sign, and span 0.08 eV, or 53% of r²SCAN+rVV10's value. RPBE, without dispersion, has the opposite sign to r²SCAN+rVV10.", "zero_point_term_to_add_eV": {"r²SCAN+rVV10": -0.03}}], "rate_constants": {"about": "log₁₀ of rates in s⁻¹ over one saddle at one site, by harmonic transition-state theory. Each takes its method's energies, and r²SCAN+rVV10's quantum vibrations of the atoms that the zero-point terms cover, with those under 50 cm⁻¹ raised to that. The spread is that of the methods with dispersion. It isn't the whole error, since tunnelling, other paths, anharmonic motion and the other atoms' entropy are left out. None is given where a barrier is too low for the theory, or from a molecule that the method binds by under 3kT. They haven't been checked against measurements, and aren't rates of growth or etching.", "tables": [{"of": "From the gas over the saddle. It's for a free site and an ideal gas at 1 Torr, and holds while adsorbed molecules mostly desorb again. None is given where they would mostly fill the site.", "rates": [{"celsius": 400, "log10_per_second": {"r²SCAN+rVV10": -9.3, "CCSD(T) on a cluster": -9.5, "HSE06-D3(BJ)": -7.9, "rev-vdW-DF2": -8.4, "RPBE": -12.3, "ωB97M-V": -8.5}, "spread_in_decades": 1.6}, {"celsius": 600, "log10_per_second": {"r²SCAN+rVV10": -6.5, "CCSD(T) on a cluster": -6.7, "HSE06-D3(BJ)": -5.4, "rev-vdW-DF2": -5.9, "RPBE": -8.9, "ωB97M-V": -5.9}, "spread_in_decades": 1.3}, {"celsius": 800, "log10_per_second": {"r²SCAN+rVV10": -4.7, "CCSD(T) on a cluster": -4.9, "HSE06-D3(BJ)": -3.9, "rev-vdW-DF2": -4.2, "RPBE": -6.7, "ωB97M-V": -4.3}, "spread_in_decades": 1.0}, {"celsius": 1000, "log10_per_second": {"r²SCAN+rVV10": -3.5, "CCSD(T) on a cluster": -3.6, "HSE06-D3(BJ)": -2.8, "rev-vdW-DF2": -3.0, "RPBE": -5.1, "ωB97M-V": -3.1}, "spread_in_decades": 0.8}]}, {"of": "From the adsorbed complex over the saddle. The molecule can desorb instead, so this doesn't rank gases by how readily they react.", "rates": [{"celsius": 400, "log10_per_second": {"r²SCAN+rVV10": -1.0, "CCSD(T) on a cluster": -2.2, "HSE06-D3(BJ)": -1.1, "rev-vdW-DF2": -0.1, "RPBE": null, "ωB97M-V": -1.4}, "spread_in_decades": 2.1}, {"celsius": 600, "log10_per_second": {"r²SCAN+rVV10": 2.1, "CCSD(T) on a cluster": 1.2, "HSE06-D3(BJ)": 2.0, "rev-vdW-DF2": 2.8, "RPBE": null, "ωB97M-V": 1.9}, "spread_in_decades": 1.6}, {"celsius": 800, "log10_per_second": {"r²SCAN+rVV10": 4.1, "CCSD(T) on a cluster": 3.4, "HSE06-D3(BJ)": 4.0, "rev-vdW-DF2": 4.6, "RPBE": null, "ωB97M-V": 3.9}, "spread_in_decades": 1.2}, {"celsius": 1000, "log10_per_second": {"r²SCAN+rVV10": null, "CCSD(T) on a cluster": 4.8, "HSE06-D3(BJ)": 5.4, "rev-vdW-DF2": null, "RPBE": null, "ωB97M-V": 5.3}}]}, {"of": "Backwards from the path's end over the saddle. The molecule can desorb instead, so this doesn't rank gases by how readily they react.", "rates": [{"celsius": 400, "log10_per_second": {"r²SCAN+rVV10": null, "CCSD(T) on a cluster": null, "HSE06-D3(BJ)": -3.1, "rev-vdW-DF2": null, "RPBE": null, "ωB97M-V": -3.1}}]}]}, "notes": ["HSE06-D3(BJ)'s values are less sure, since the program warned of the saddle (dispersion reference change)."], "states": {"about": "All of these are r²SCAN+rVV10's, unless a key names another method. An atom's number is its place in the cell, and a bonded neighbour is any atom within about 1.3 times the sum of the covalent radii, which at a saddle can be a mere contact. Energies count from the surface before the step, with any arriving gas far away. An imaginary wavenumber is from DFT's curvature along a direction that the optimiser's model gave, so its size is a lower limit. Stiff vibrations are the harmonic ones above 1300 cm⁻¹, of the atoms around the reacting bonds alone. Bader's charges are left out where their basins were doubtful, and on a slab with covalent bonds between like atoms, where their signs can mislead. Löwdin's are on another scale, and are too positive by the electrons that their orbitals miss, as their mean shows. A slab's gap and edges are those of the whole thin slab at its k-points, surface states and underside included, so they aren't the material's own. Those points omit Γ, so they can overstate even the slab's gap, and serve only to compare states. Where a molecule has no bound empty level, its LUMO is a state of its box. The dipole is the whole cell's, and is positive where its positive end is on top.", "in_order": [{"state": "the surface before the step", "is": "a minimum", "lengths_Å": {"Si11–H159": 1.49}, "stiff_vibrations_per_cm": [2156, 2163], "bonded_neighbours_Å": {"Si11": "H159 1.49, Si27 2.34, Si12 2.39, Ge23 2.38", "H159": "Si11 1.49"}, "loewdin_charges_e": {"Si11": 0.17, "H159": -0.04, "mean of all atoms": 0.03}, "gap_eV": {"r²SCAN+rVV10": 1.87, "HSE06-D3(BJ)": 2.3}, "band_edges_from_the_vacuum_eV": {"r²SCAN+rVV10": {"highest_filled": -5.06, "lowest_empty": -3.19}, "HSE06-D3(BJ)": {"highest_filled": -5.27, "lowest_empty": -2.97}}, "dipole_e_Å": 0.24}, {"state": "the arriving gas", "is": "a molecule of Si₂H₆", "lengths_Å": {"H166–Si162": 3.17, "Si161–Si162": 2.34, "Si161–H166": 1.48}, "stiff_vibrations_per_cm": [2209, 2214, 2215, 2216, 2224, 2225], "bonded_neighbours_Å": {"Si161": "H166 1.48, H167 1.48, H168 1.48, Si162 2.34", "Si162": "H165 1.48, H164 1.48, H163 1.48, Si161 2.34", "H166": "Si161 1.48"}, "loewdin_charges_e": {"Si161": 0.4, "Si162": 0.4, "H166": -0.07, "mean of all atoms": 0.05}, "homo_lumo_gap_eV": {"r²SCAN+rVV10": 7.19, "HSE06-D3(BJ)": 7.45}}, {"state": "the adsorbed complex", "is": "a minimum off the path, the lowest that was found with the gas whole, which may lie at another site", "energy_eV": -0.35, "lengths_Å": {"H166–Si162": 3.19, "Si161–Si162": 2.35, "Si161–H166": 1.49, "Si161–H159": 2.8, "Si161–H154": 2.81}, "stiff_vibrations_per_cm": [2148, 2162, 2184, 2193, 2202, 2207, 2210, 2216], "bonded_neighbours_Å": {"H154": "Si10 1.49", "H159": "Si11 1.49", "Si161": "H167 1.49, H166 1.49, H168 1.49, Si162 2.35", "Si162": "H163 1.49, H164 1.49, H165 1.49, Si161 2.35", "H166": "Si161 1.49"}, "loewdin_charges_e": {"H154": -0.07, "H159": -0.07, "Si161": 0.37, "Si162": 0.37, "H166": -0.07, "mean of all atoms": 0.03}, "gap_eV": {"r²SCAN+rVV10": 1.87, "HSE06-D3(BJ)": 2.3}, "dipole_e_Å": 0.23}, {"state": "the path's start", "is": "a minimum", "energy_eV": -0.26, "lengths_Å": {"Si161–Si11": 4.78, "Si161–H159": 4.0, "H166–Si162": 3.16, "Si161–Si162": 2.34, "Si161–H166": 1.49, "Si11–H159": 1.49}}, {"state": "the saddle", "is": "a saddle", "energy_eV": 1.51, "lengths_Å": {"Si161–Si11": 3.07, "Si161–H159": 2.28, "H166–Si162": 1.57, "Si161–Si162": 2.6, "Si161–H166": 1.81, "Si11–H159": 1.51}, "angles_deg": {"Si162–Si161–Si11": 150, "H166–Si161–Si11": 173, "H159–Si11–Si161": 46, "Si162–Si161–H159": 178, "H166–Si161–H159": 146, "Si11–H159–Si161": 106, "Si161–Si162–H166": 43, "Si161–H166–Si162": 100}, "imaginary_wavenumber_per_cm": 40, "stiff_vibrations_per_cm": [1726, 2056, 2101, 2119, 2168, 2169, 2244, 2268], "bonded_neighbours_Å": {"Si11": "H159 1.51, Si27 2.35, Si12 2.39, Ge23 2.39", "H159": "Si11 1.51", "Si161": "H167 1.50, H168 1.50, H166 1.81, Si162 2.60", "Si162": "H164 1.48, H163 1.48, H165 1.49, H166 1.57, Si161 2.60", "H166": "Si162 1.57, Si161 1.81"}, "loewdin_charges_e": {"Si11": 0.17, "H159": -0.04, "Si161": 0.1, "Si162": 0.6, "H166": 0.0, "mean of all atoms": 0.03}, "gap_eV": {"r²SCAN+rVV10": 1.87, "HSE06-D3(BJ)": 2.3}, "dipole_e_Å": 0.34}, {"state": "the path's end", "is": "a minimum", "energy_eV": -0.45, "lengths_Å": {"Si161–Si11": 2.35, "Si161–H159": 1.49, "H166–Si162": 1.48, "Si161–Si162": 4.02, "Si161–H166": 3.7, "Si11–H159": 3.14}, "stiff_vibrations_per_cm": [2160, 2188, 2199, 2206, 2209, 2234, 2243, 2246], "bonded_neighbours_Å": {"Si11": "Si27 2.34, Si161 2.35, Si12 2.40, Ge23 2.39", "H159": "Si161 1.49", "Si161": "H168 1.49, H167 1.49, H159 1.49, Si11 2.35", "Si162": "H166 1.48, H163 1.48, H165 1.48, H164 1.49", "H166": "Si162 1.48"}, "loewdin_charges_e": {"Si11": 0.02, "H159": -0.07, "Si161": 0.4, "Si162": 0.55, "H166": -0.07, "mean of all atoms": 0.03}, "gap_eV": {"r²SCAN+rVV10": 1.86, "HSE06-D3(BJ)": 2.29}, "dipole_e_Å": 0.27}, {"state": "the surface after the step", "is": "a minimum", "lengths_Å": {"Si161–Si11": 2.33, "Si161–H159": 1.49, "Si11–H159": 3.17}, "stiff_vibrations_per_cm": [2157, 2197, 2206, 2209], "bonded_neighbours_Å": {"Si11": "Si161 2.33, Si27 2.35, Si12 2.40, Ge23 2.39", "H159": "Si161 1.49", "Si161": "H168 1.49, H167 1.49, H159 1.49, Si11 2.33"}, "loewdin_charges_e": {"Si11": 0.02, "H159": -0.07, "Si161": 0.41, "mean of all atoms": 0.03}, "gap_eV": {"r²SCAN+rVV10": 1.87, "HSE06-D3(BJ)": 2.29}, "band_edges_from_the_vacuum_eV": {"r²SCAN+rVV10": {"highest_filled": -5.06, "lowest_empty": -3.2}, "HSE06-D3(BJ)": {"highest_filled": -5.28, "lowest_empty": -2.98}}, "dipole_e_Å": 0.23}, {"state": "the leaving gas", "is": "a molecule of SiH₄", "lengths_Å": {"H166–Si162": 1.48}, "stiff_vibrations_per_cm": [2237, 2243, 2243, 2244], "bonded_neighbours_Å": {"Si162": "H164 1.48, H166 1.48, H163 1.48, H165 1.48", "H166": "Si162 1.48"}, "loewdin_charges_e": {"Si162": 0.56, "H166": -0.08, "mean of all atoms": 0.05}, "homo_lumo_gap_eV": {"r²SCAN+rVV10": 8.81, "HSE06-D3(BJ)": 9.02}}]}, "structures": {"about": "Positions in Å of the reacting groups and the atoms that hold them, with the vacuum along +z. The slab is periodic in its plane, so two bonded atoms may be printed a cell apart. The minima and saddles are r²SCAN+rVV10's.", "the path's start": "Si11 8.45 7.76 15.32; Si12 10.84 7.72 15.32; Ge23 7.81 5.80 14.13; Si27 7.85 9.63 14.04; H159 7.90 7.82 16.71; Si161 9.47 5.02 19.10; Si162 10.13 2.77 19.17; H163 9.60 2.00 18.01; H164 11.61 2.66 19.17; H165 9.61 2.15 20.42; H166 10.10 5.75 20.22; H167 9.87 5.67 17.83; H168 7.99 5.13 19.24", "the saddle": "Si11 8.47 7.76 15.31; Si12 10.86 7.74 15.32; Ge23 7.80 5.78 14.16; Si27 7.85 9.63 14.02; H159 7.87 7.92 16.68; Si161 8.91 6.39 18.02; Si162 10.15 4.63 19.47; H163 9.68 3.48 18.68; H164 11.49 5.15 19.10; H165 10.20 4.22 20.90; H166 9.08 5.76 19.70; H167 9.23 7.67 18.74; H168 7.47 6.21 18.40", "the path's end": "Si11 8.42 7.77 15.33; Si12 10.82 7.73 15.32; Ge23 7.81 5.80 14.13; Si27 7.86 9.63 14.01; H159 6.21 8.97 17.22; Si161 7.30 7.96 17.38; Si162 9.66 5.23 19.13; H163 10.14 3.83 19.02; H164 9.65 5.85 17.78; H165 10.57 6.01 20.01; H166 8.29 5.25 19.68; H167 8.19 8.40 18.48; H168 6.67 6.66 17.75"}, "run_times": ["relaxations with the learned potential PET-MAD and D3(BJ) (160 atoms): 22 s on 8 vCPUs (Intel Xeon).", "search for the step's paths with the learned potential PET-MAD and D3(BJ) (168 atoms): 5,758 s on 16 vCPUs (AMD EPYC).", "r²SCAN+rVV10 relaxation in our DFT code, with the learned potential PET-MAD choosing the steps, 5 runs (160 to 168 atoms): 103 to 329 s each on 16 vCPUs (AMD EPYC, Intel Xeon).", "r²SCAN+rVV10 single point in our DFT code, with a search for lower electronic states, 8 runs (160 to 168 atoms): 176 to 244 s each on 16 vCPUs (AMD EPYC).", "r²SCAN+rVV10 relaxation of a molecule in our DFT code, with the learned potential PET-MAD choosing the steps, 2 runs (5 to 8 atoms): 16 to 21 s each on 8 vCPUs (AMD EPYC, Intel Xeon).", "r²SCAN+rVV10 single point of a molecule in our DFT code, with a search for lower electronic states, 2 runs (5 to 8 atoms): 25 to 35 s each on 8 vCPUs (AMD EPYC).", "r²SCAN+rVV10 search for saddles and their ends in our DFT code, with the learned potential PET-MAD choosing the steps (168 atoms): 2,411 s on 16 vCPUs (AMD EPYC).", "rev-vdW-DF2 single point of a molecule in our DFT code, with a search for lower electronic states, 2 runs (5 to 8 atoms): 11 to 15 s each on 8 vCPUs (AMD EPYC, Intel Xeon).", "RPBE single point of a molecule in our DFT code, with a search for lower electronic states, 2 runs (5 to 8 atoms): 6 to 10 s each on 8 vCPUs (AMD EPYC, Intel Xeon).", "HSE06-D3(BJ) single point of a molecule in our DFT code, with a search for lower electronic states, 2 runs (5 to 8 atoms): 13 to 22 s each on 8 vCPUs (AMD EPYC).", "ωB97M-V single point of a molecule in our DFT code, with a search for lower electronic states, 2 runs (5 to 8 atoms): 54 to 56 s each on 8 vCPUs (AMD EPYC).", "rev-vdW-DF2 single point in our DFT code, with a search for lower electronic states (160 atoms): 110 s on 16 vCPUs (AMD EPYC).", "RPBE single point in our DFT code, with a search for lower electronic states (160 atoms): 153 s on 16 vCPUs (AMD EPYC).", "HSE06-D3(BJ) single point in our DFT code, with a search for lower electronic states (160 atoms): 28 s on one H200.", "ωB97M-V single point in our DFT code, with a search for lower electronic states (160 atoms): 94 s on one H200.", "rev-vdW-DF2 single points on 4 structures in our DFT code, with a search for lower electronic states (168 atoms): 699 s on 16 vCPUs (AMD EPYC).", "RPBE single points on 4 structures in our DFT code, with a search for lower electronic states (168 atoms): 401 s on 16 vCPUs (AMD EPYC).", "HSE06-D3(BJ) single points on 4 structures in our DFT code, with a search for lower electronic states (168 atoms): 120 s on one H200.", "ωB97M-V single points on 4 structures in our DFT code, with a search for lower electronic states (168 atoms): 369 s on one H200.", "r²SCAN+rVV10 force constants by finite differences in our DFT code, 5 runs (160 to 168 atoms): 844 to 2,108 s each on 16 vCPUs (AMD EPYC).", "r²SCAN+rVV10 force constants by finite differences in our DFT code, 2 runs (5 to 8 atoms): 80 to 88 s each on 8 vCPUs (AMD EPYC, Intel Xeon).", "single points of a molecule or a capped cluster in HSE06-D3(BJ), ωB97M-V, r²SCAN+rVV10, in a triple-zeta basis, in our DFT code, 7 runs (5 to 22 atoms): 4 to 20 s each on 8 vCPUs (AMD EPYC, Intel Xeon).", "CCSD(T) of a molecule or a capped cluster in a triple-zeta basis, with MP2 in a quadruple-zeta one, in our DFT code, 3 runs (5 to 14 atoms): 5 to 43 s each on 8 vCPUs (AMD EPYC, Intel Xeon).", "CCSD(T) of a molecule or a capped cluster in a triple-zeta basis, with MP2 in a quadruple-zeta one, in our DFT code, 4 runs (17 to 22 atoms): 66 to 134 s each on 16 vCPUs (AMD EPYC)."]}